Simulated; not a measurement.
{"formula": "Sr8As5Br", "space_group": "I-4", "property": "band gap", "method": {"name": "HSE06, without phonons or spin–orbit coupling, but for the values that name the coupling", "program": "dft", "known_error": "In our tests on 150 semiconductors to which it gave 1 to 4 eV, HSE06 missed the measured gap by 0.3 eV on average, and was up to about 1 eV too narrow in ionic ones."}, "notes": ["In our tests on 16 gaps under 4 eV, HSE06 with the coupling was 0.2 eV narrower than measured on average, and it can be 1 eV narrower in an ionic crystal."], "values": {"band_gap_eV": 1.88, "gap_type": "direct", "valence_top_at": "Γ", "conduction_bottom_at": "Γ", "least_direct_gap_eV": 1.88, "band_gap_with_spin_orbit_eV": 1.8}, "structure": {"cell": {"a": 9.457, "c": 9.433}, "sites": [["Sr", "8g", 0.0702, 0.3109, 0.9312], ["Sr", "8g", 0.0726, 0.17, 0.3067], ["As", "2a", 0, 0, 0], ["As", "8g", 0.1323, 0.2484, 0.6194], ["Br", "2c", 0, 0.5, 0.25]], "relaxed_in": "r²SCAN+rVV10", "starting_structure": "a calculated one, made by putting other elements into a structure from the Materials Project or the Crystallography Open Database and relaxing it with the learned potential PET-OMat"}, "ground_state": {"method": "r²SCAN+rVV10", "program": "dft", "energy_above_hull_meV_per_atom": 0, "band_gap_eV": 1.67, "magnetic_order": "none"}, "notes_on_the_results": {"notes": ["The gap with spin–orbit coupling is HSE06's, less the 0.08 eV that the coupling takes from the gap in r²SCAN on this structure."]}, "run_times": {"this_property": ["HSE06 single point with band energies (14 atoms, 3×3×3 k-mesh, bands at 5 k-points): 57 s on 16 vCPUs (AMD EPYC).", "r²SCAN single point, 2 runs (14 atoms): 11 s (3×3×3 k-mesh) and 23 s (96 k-points) on 4 vCPUs (Intel Xeon).", "r²SCAN single point with band energies, 2 runs (14 atoms, 3×3×3 k-mesh): 15 s (bands at 3 k-points) and 40 s (bands at 34 k-points) on 4 vCPUs (Intel Xeon).", "r²SCAN+SOC single point with band energies (14 atoms, 3×3×3 k-mesh, with a search for the band edges over many further k-points): 1.7 min on 16 vCPUs (Intel Xeon).", "Together these used 48 vCPU-minutes.", "Of these, the runs added for a study of the band edges with spin–orbit coupling (methods run: r²SCAN, r²SCAN+SOC) used 33 vCPU-minutes.", "A calculation may also rest on runs that weren't added for it."]}}